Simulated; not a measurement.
{"formula": "RbCeS2", "space_group": "R-3m", "property": "phonon spectrum", "method": {"name": "harmonic phonons by finite displacements in r²SCAN+rVV10", "program": "The DFT code for the forces and phonopy 4.13 for the interpolation, with our own scripts for the force constants and sums", "known_error": "In our tests of r²SCAN on magnetic insulators, mostly with a U, the highest optical frequency at Γ, without any longitudinal shift, was typically 1% from the measured one and at worst 35% (17 crystals), and the entropy, which lacks the spins' part, up to 22% too low (4)."}, "notes": ["The force constants are from frozen waves at 4 distinct wavevectors, on a superlattice that is at least 8 Å across.", "The LO–TO splitting is from Born charges and ε∞ found by perturbation theory with PBEsol+U, on the crystal as relaxed in PBEsol+U, with a U of 4 eV on Ce, so the longitudinal modes and the highest frequency are less sure than the rest.", "The optical frequencies at Γ are without the shift of the longitudinal modes.", "On a superlattice under 10 Å across the displacements may be off by 5% or more, since it has few of the long waves on which they rest.", "The sums over the modes are given whether or not the crystal survives to each temperature, and leave out anharmonicity, thermal expansion and the spins' part.", "An instability between the calculated wavevectors could be missed, as could a weak one to a uniform strain.", "The Debye temperature is that of a Debye spectrum with the same mean frequency, and can lie far from the usual one, which rests on the sound waves.", "The dispersion's lines are in the reciprocal axes of the conventional cell, and run from Γ up to the wave that doubles the primitive cell. A point with * is interpolated, which is least sure for the lowest branches, and can make a real mode imaginary. At ζ = 0 the longitudinal modes have their shift for that direction. On a superlattice under 10 Å across, a low mode with * can be off by half or more, as one was in our test of HfVGe.", "Wavevectors q are in the reciprocal axes of the conventional cell.", "The remaining notes are on the crystal's structure and ground state.", "r²SCAN leaves the 4f electron of trivalent Ce at the Fermi level, which can make an insulator a metal. A partly filled 4f shell has several states in r²SCAN, and a calculation can end in one that is up to 0.1 eV per atom above the lowest.", "r²SCAN+rVV10 can choose the wrong magnetic order, or give one to a crystal that really has none."], "caution": "The crystal's structure or ground state is in some doubt; see the notes after the results.", "values": {"has_imaginary_modes": false, "highest_frequency_cm-1": 282, "optical_frequencies_at_gamma_cm-1": [74, 74, 120, 174, 174, 194, 194, 224, 249], "highest_longitudinal_frequency_at_gamma_cm-1": 282, "frequencies_at_zone_boundary_cm-1": {"q = (0, 0, 3/2)": [42, 42, 61, 61, 72, 104, 174, 174, 194, 194, 256, 273], "q = (0, 1/2, 1)": [63, 65, 88, 88, 96, 146, 183, 190, 199, 200, 215, 255], "q = (1/2, 0, 1/2)": [66, 83, 86, 89, 91, 140, 183, 191, 200, 206, 216, 252]}, "dispersion_cm-1": {"(ζ, 0, 0)": {"ζ = 0": [0, 0, 0, 74, 74, 120, 174, 194, 194, 224, 249, 282], "ζ = 3/8*": [65, 75, 83, 85, 98, 134, 184, 188, 202, 204, 216, 261], "ζ = 3/4*": [50, 58, 78, 82, 96, 119, 178, 190, 203, 219, 233, 255], "ζ = 9/8*": [45, 51, 65, 69, 74, 109, 175, 193, 194, 207, 249, 268], "ζ = 3/2": [63, 65, 88, 88, 96, 146, 183, 190, 199, 200, 215, 255]}, "(ζ, ζ, 0)": {"ζ = 0": [0, 0, 0, 74, 74, 120, 174, 194, 194, 224, 249, 282], "ζ = 1/6*": [57, 67, 78, 86, 107, 113, 181, 185, 202, 217, 222, 265], "ζ = 1/4*": [70, 77, 81, 92, 107, 131, 186, 189, 199, 214, 219, 242], "ζ = 1/3*": [73, 78, 82, 88, 126, 126, 192, 195, 196, 217, 218, 222], "ζ = 1/2": [63, 65, 88, 88, 96, 146, 183, 190, 199, 200, 215, 255]}, "(0, 0, ζ)": {"ζ = 0": [0, 0, 0, 74, 74, 134, 174, 174, 194, 194, 249, 275], "ζ = 3/8*": [14, 14, 22, 73, 73, 131, 174, 174, 194, 194, 250, 274], "ζ = 3/4*": [26, 26, 43, 69, 69, 123, 174, 174, 194, 194, 253, 274], "ζ = 9/8*": [37, 37, 62, 64, 64, 111, 174, 174, 194, 194, 255, 273], "ζ = 3/2": [42, 42, 61, 61, 72, 104, 174, 174, 194, 194, 256, 273]}}, "density_of_states": {"bin_width_cm-1": 20, "percent_of_modes": [0, 1, 4, 16, 17, 5, 5, 1, 2, 19, 17, 4, 6, 2, 0]}, "mean_frequency_cm-1": 148, "mean_frequency_by_element_cm-1": {"Rb": 82, "Ce": 113, "S": 199}, "debye_temperature_of_the_mean_frequency_K": 284, "widest_gap_cm-1": 28, "branch_groups": [{"branches": 6, "range_cm-1": [0, 146], "kinetic_energy_percent": {"Rb": 49, "Ce": 42}}, {"branches": 6, "range_cm-1": [174, 282], "kinetic_energy_percent": {"S": 91}}], "zero_point_energy_meV_per_atom": 27.6, "vibrational_free_energy_meV_per_atom": {"50 K": 27, "100 K": 22, "200 K": 0, "298 K": -33, "600 K": -178, "1000 K": -430}, "vibrational_entropy_J_per_K_mol_atoms": {"50 K": 4.8, "100 K": 13.8, "200 K": 27.7, "298 K": 36.9, "600 K": 53.9, "1000 K": 66.6}, "isochoric_heat_capacity_J_per_K_mol_atoms": {"50 K": 8.9, "100 K": 17.1, "200 K": 22.4, "298 K": 23.7, "600 K": 24.6, "1000 K": 24.8}, "isochoric_specific_heat_at_298_K_J_per_g_K": 0.328, "mean_on_site_force_constant_N_per_m": {"Rb": 36, "Ce": 129, "S": 78}, "rms_displacement_along_one_axis_at_298_K_Å": {"Rb": 0.126, "Ce": 0.087, "S": 0.097}, "rms_displacement_along_one_axis_at_0_K_Å": {"Rb": 0.051, "Ce": 0.036, "S": 0.054}, "rms_displacement_by_axis_at_298_K_Å": {"Rb": {"c": 0.112, "perpendicular to c": 0.132}, "Ce": {"c": 0.1, "perpendicular to c": 0.08}, "S": {"c": 0.101, "perpendicular to c": 0.095}}}, "structure": {"cell": {"a": 4.243, "c": 22.773}, "sites": [["Rb", "3a", 0, 0, 0], ["Ce", "3b", 0, 0, 0.5], ["S", "6c", 0, 0, 0.2331]], "relaxed_in": "r²SCAN+rVV10", "starting_structure": "a measured one from the Crystallography Open Database"}, "ground_state": {"method": "r²SCAN+rVV10", "program": "dft", "energy_above_hull_meV_per_atom": 0, "magnetic_order": "ferromagnetic", "kind_of_order_is_decided_in_this_method": false}, "notes_on_the_results": {"notes": ["The zone's boundary is listed only where a wave doubles the cell. The softest mode there has 76% of its kinetic energy on Ce and 24% on S, and moves the atoms mostly perpendicular to c. Ce moves furthest.", "The forces are those of its calculated ferromagnetic order at 0 K.", "The remaining notes are on the crystal's structure and ground state.", "The magnetic order is undecided, since the lowest states are too close to rank with confidence.", "The gap depends on the order: in r²SCAN+rVV10 and on the same k-points, another state, with opposed spins and no net moment, has a gap that is 0.07 eV wider.", "Beside the open 4f shell of trivalent Ce, the gap in r²SCAN+rVV10 usually opens at the 4f levels, and one of this size was typically a third of HSE06's in our tests."]}, "run_times": {"this_property": ["r²SCAN+rVV10 single point (4 atoms, 512 k-points, spin-polarised): 2.3 min on 4 vCPUs (AMD EPYC).", "r²SCAN+rVV10 single point, 18 runs (spin-polarised): from 1.9 min (4 atoms, 512 k-points) to 14 min (8 atoms, 256 k-points) on 16 vCPUs (AMD EPYC), summing to 94 min.", "PBEsol+U single point, 9 runs (4 atoms, spin-polarised): from 4 s (49 k-points, light settings) to 82 s (81 k-points) on 4 vCPUs (AMD EPYC), summing to 5.1 min.", "PBEsol+U search for the lowest filling of the orbitals, 2 runs (4 atoms, 25 k-points, spin-polarised, light settings): 3 to 35 s each on 4 vCPUs (AMD EPYC).", "PBEsol+U relaxation (4 atoms, 81 k-points, spin-polarised, 5 steps): 21 s on 4 vCPUs (AMD EPYC).", "PBEsol+U single point with band energies, 2 runs (4 atoms, 392 k-points, spin-polarised): 11 s (bands at 8 k-points) and 18 s (bands at 68 k-points) on 4 vCPUs (AMD EPYC).", "PBEsol+U DFPT permittivity and Born charges with their ground state (4 atoms, 196 k-points, 256-point k-mesh for the field's response in a reduced basis, 672-point k-mesh for the sum of the electric susceptibility, spin-polarised): 3.2 min on 4 vCPUs (AMD EPYC).", "phonopy, phonon spectrum and thermal properties from given force constants (4 atoms): 1 s on 4 vCPUs (Intel Xeon).", "phonopy, phonon density of states from given force constants (4 atoms): 1 s on 4 vCPUs (Intel Xeon).", "phonopy, phonon dispersion from given force constants (4 atoms): 1 s on 4 vCPUs (Intel Xeon).", "Together these used 26 vCPU-hours."]}}